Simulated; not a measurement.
{"formula": "ScNbGa", "space_group": "P4/nmm", "property": "plasma frequency and Fermi velocity", "method": {"name": "r²SCAN", "program": "The DFT code and BoltzTraP2 26.3.1", "known_error": "In our tests on 28 metals, its plasma frequencies missed the measured ones by 13% in the median and were mostly too high, most of all in the magnets Fe and FeSn, at 1.7 and 2.6 times the measured."}, "notes": ["BoltzTraP2 interpolated the bands from 1092 irreducible k-points. The sums over the Fermi surface are at 300 K, without spin–orbit coupling. The plasma frequency is Drude's, unscreened. All electrons are taken to have one mean free path λ, which isn't calculated. Correlations that make electrons heavier are left out."], "values": {"plasma_frequency_eV": 3.87, "rms_fermi_velocity_1e5_m_per_s": 5.73, "resistivity_times_mean_free_path_1e-16_ohm_m2": 20.0, "lowest_plasma_frequency_eV": 1.22, "highest_plasma_frequency_eV": 4.67, "resistivity_times_mean_free_path_along_best_axis_1e-16_ohm_m2": 14.0, "resistivity_times_mean_free_path_along_worst_axis_1e-16_ohm_m2": 138}, "structure": {"origin_choice": 2, "cell": {"a": 3.92, "c": 7.566}, "sites": [["Sc", "2c", 0.25, 0.25, 0.3437], ["Nb", "2a", 0.75, 0.25, 0], ["Ga", "2c", 0.25, 0.25, 0.7326]], "relaxed_in": "r²SCAN", "starting_structure": "a calculated one from the Open Quantum Materials Database"}, "ground_state": {"method": "r²SCAN", "program": "dft", "energy_above_hull_meV_per_atom": 0, "magnetic_order": "none"}, "notes_on_the_results": {"notes": ["The plasma frequency is 4.67 eV in the ab plane and 1.22 along c, with a root mean square of 3.87. On their own k-mesh, these sums have 0.34 states per eV and atom at the Fermi level.", "The resistivity times λ is 14.0 × 10⁻¹⁶ Ω m² in the ab plane and 138 along c, with a harmonic mean of 20.0."]}, "run_times": {"this_property": ["r²SCAN single point with band energies, 2 runs (6 atoms, 384 k-points): 14 s (bands at 72 k-points) and 17 s (bands at 175 k-points) on 4 vCPUs (AMD EPYC).", "BoltzTraP2, band interpolation and Boltzmann transport, 4 runs (6 atoms, 6 bands): from 5 s (72 irreducible k-points) to 15 s (1,092 irreducible k-points) on 4 vCPUs, summing to 33 s.", "r²SCAN single point with band energies, 5 runs (6 atoms, 384 k-points): from 7 s (bands at 320 k-points) to 12 s (bands at 1,092 k-points) on 16 vCPUs (AMD EPYC), summing to 43 s.", "Together these used 16 vCPU-minutes."]}}